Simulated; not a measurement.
{"material": "amorphous Y₂O₃ on GaAs", "family": "amorphous insulators on silicon, germanium and other cubic channels", "design": {"channel": "GaAs", "host": "Y", "guest": null, "share": 0.2, "nitrogen": 0}, "what": "one periodic stack of partly crystallised Y₂O₃ and GaAs(001), with two interfaces", "formula": "Ga48Y50As40O87", "method": "A stack is periodic, with two abrupt interfaces on GaAs(001), and has no native oxide, interlayer, hydrogen or fixed charge. Both of the channel's faces end in Ga. The insulator has just enough extra anions to take the electrons of the faces' cut bonds. The insulator was melted and quenched between the faces by the learned potential PET-MAD, with every mass set to 25 u, under restraints that keep the channel whole, its back bonds free of anions, the anions apart and the film unpolarised. Then r²SCAN relaxed it for up to about eight steps at one k-point, with the channel's inner planes held, and lined up the two sides by the potentials at their atoms. The insulator's edges are medians over 6 cells of the glass alone, which PET-MAD quenched and r²SCAN relaxed. They are from PBE0 with 1/ε∞ of exact exchange, in one snapshot of PET-MAD's zero-point and 300 K vibrations. The channel's edges are HSE06's at r²SCAN's lattice, with the valence edge raised as spin–orbit coupling raises r²SCAN's. The code is our DFT code, but for the channel's lattice and spin–orbit shift and the glass's ε∞, which are VASP's.", "check_against_measurements": {"summary": "This method failed its check, against internal photoemission from one group on 12 channels and photoemission from seven groups on silicon. Between channels, a change in the insulator's conduction edge over the channel's valence edge was 0.68 eV off (root mean square), where 0.5 was allowed and predicting no change gives 0.70. A change of insulator was 0.69 eV off for electrons, against 0.64, and 0.87 for holes, against 0.92. Without silica, both were about twice as far off as predicting no change. Against internal photoemission, the conduction edges of insulators other than silica lay 0.5 eV too low on silicon, on average, and 0.5 eV too high on germanium. Barriers for holes were 0.7 eV too high on average, and Al₂O₃'s and HfO₂'s on silicon 0.9 to 2.3 eV too high. Nine of the alloy channels weren't compared, SiGe among them. The channel's gap, which the barrier for electrons subtracts, is unchecked, as are the density, the permittivity and the bonds.", "properties": {}}, "caveats": ["The potential feels no long-range field, and it sets where the ions near the interface end up, and so the interface's dipole. Melting eight pairs again in r²SCAN moved their mean barriers by up to 0.7 eV, and the standard errors leave that out.", "A stack has a gap if r²SCAN gives it over 0.3 eV at its one k-point. The others are averaged in, and the mean is unsound if they are the majority.", "By our own rule, a cell is partly crystallised if its cations' strongest Bragg peak is over half a perfect crystal's. Glassy ones have 0.15 to 0.4 of it, and some lie between.", "The hybrid's gaps of these glasses can miss those of real films by about 2 eV either way. Silica's is 9.9 eV against a measured 8.9 (Afanas'ev and Stesmans, 2000)."], "this_stack": {"electron_barrier_ev": 1.747, "hole_barrier_ev": 2.486, "r2scan_gap_at_one_k_point_ev": 1.75}, "mean_of_all_stacks": {"electron_barrier_ev": 1.771, "hole_barrier_ev": 2.461, "percent_with_a_gap": 100.0}, "partly_crystallised": true, "strongest_bragg_peak_of_the_cations": 0.573, "mean_atom_of_the_channel_faces": {"bonds_to_insulator_anions": 2.0, "bonds_to_insulator_cations": 0.0, "bonds_along_the_face": 0.0, "share_with_under_four_bonds": 0.0}, "largest_force_left_ev_angstrom": 0.086, "quench_ps": 13.8, "structure_from_learned_potential": {"lattice_angstrom": [[11.336, 0.0, 0.0], [0.0, 11.336, 0.0], [0.0, 0.0, 32.542]], "sites_fractional": [["Ga", 0.9992, 0.025, 0.4297], ["Ga", 0.2271, 0.23, 0.4412], ["Ga", 0.0195, 0.5127, 0.4236], ["Ga", 0.2044, 0.7316, 0.4402], ["Ga", 0.527, 0.9777, 0.4451], ["Ga", 0.7266, 0.2035, 0.446], ["Ga", 0.5239, 0.5273, 0.4366], ["Ga", 0.757, 0.7289, 0.43], ["As", 0.1418, 0.3704, 0.3897], ["As", 0.3804, 0.1126, 0.403], ["As", 0.1177, 0.8769, 0.3923], ["As", 0.3688, 0.6329, 0.3972], ["As", 0.6239, 0.3642, 0.4006], ["As", 0.8633, 0.1364, 0.3897], ["As", 0.6339, 0.8705, 0.3922], ["As", 0.8797, 0.6216, 0.3834], ["Ga", 0.001, 0.2545, 0.3479], ["Ga", 0.2536, 0.0009, 0.3514], ["Ga", 0.0024, 0.7552, 0.3456], ["Ga", 0.2581, 0.5051, 0.3483], ["Ga", 0.4971, 0.2464, 0.3534], ["Ga", 0.7502, 0.0004, 0.3476], ["Ga", 0.4979, 0.7512, 0.3498], ["Ga", 0.744, 0.4896, 0.3491], ["As", 0.125, 0.125, 0.3048], ["As", 0.375, 0.375, 0.3048], ["As", 0.125, 0.625, 0.3048], ["As", 0.375, 0.875, 0.3048], ["As", 0.625, 0.125, 0.3048], ["As", 0.875, 0.375, 0.3048], ["As", 0.625, 0.625, 0.3048], ["As", 0.875, 0.875, 0.3048], ["Ga", 0.0, 0.0, 0.2613], ["Ga", 0.25, 0.25, 0.2613], ["Ga", 0.0, 0.5, 0.2613], ["Ga", 0.25, 0.75, 0.2613], ["Ga", 0.5, 0.0, 0.2613], ["Ga", 0.75, 0.25, 0.2613], ["Ga", 0.5, 0.5, 0.2613], ["Ga", 0.75, 0.75, 0.2613], ["As", 0.125, 0.375, 0.2177], ["As", 0.375, 0.125, 0.2177], ["As", 0.125, 0.875, 0.2177], ["As", 0.375, 0.625, 0.2177], ["As", 0.625, 0.375, 0.2177], ["As", 0.875, 0.125, 0.2177], ["As", 0.625, 0.875, 0.2177], ["As", 0.875, 0.625, 0.2177], ["Ga", 0.0, 0.25, 0.1742], ["Ga", 0.25, 0.0, 0.1742], ["Ga", 0.0, 0.75, 0.1742], ["Ga", 0.25, 0.5, 0.1742], ["Ga", 0.5, 0.25, 0.1742], ["Ga", 0.75, 0.0, 0.1742], ["Ga", 0.5, 0.75, 0.1742], ["Ga", 0.75, 0.5, 0.1742], ["As", 0.125, 0.125, 0.1306], ["As", 0.375, 0.375, 0.1306], ["As", 0.125, 0.625, 0.1306], ["As", 0.375, 0.875, 0.1306], ["As", 0.625, 0.125, 0.1306], ["As", 0.875, 0.375, 0.1306], ["As", 0.625, 0.625, 0.1306], ["As", 0.875, 0.875, 0.1306], ["Ga", 0.006, 0.995, 0.0875], ["Ga", 0.2475, 0.2531, 0.0881], ["Ga", 0.9987, 0.503, 0.0863], ["Ga", 0.2532, 0.748, 0.0837], ["Ga", 0.5006, 0.0016, 0.0866], ["Ga", 0.7502, 0.249, 0.0878], ["Ga", 0.4932, 0.5059, 0.0841], ["Ga", 0.7497, 0.7507, 0.0868], ["As", 0.1147, 0.3651, 0.0422], ["As", 0.3769, 0.1354, 0.0447], ["As", 0.1333, 0.8809, 0.0409], ["As", 0.365, 0.6239, 0.0334], ["As", 0.6252, 0.3736, 0.0445], ["As", 0.878, 0.1203, 0.0465], ["As", 0.6239, 0.8756, 0.041], ["As", 0.8835, 0.6367, 0.0426], ["Ga", 0.0115, 0.2154, 0.9984], ["Ga", 0.2401, 0.0327, 0.9999], ["Ga", 0.9983, 0.7745, 0.9952], ["Ga", 0.2459, 0.4542, 0.9933], ["Ga", 0.4831, 0.2724, 0.9996], ["Ga", 0.7793, 0.98, 0.0023], ["Ga", 0.5232, 0.7373, 0.9932], ["Ga", 0.7428, 0.5142, 0.0069], ["O", 0.2682, 0.9945, 0.8226], ["O", 0.4345, 0.1757, 0.7538], ["O", 0.3417, 0.9919, 0.9588], ["O", 0.4307, 0.5855, 0.9164], ["Y", 0.7747, 0.025, 0.5219], ["Y", 0.2304, 0.631, 0.9141], ["Y", 0.089, 0.0611, 0.8104], ["Y", 0.5827, 0.6977, 0.5137], ["O", 0.7147, 0.3465, 0.6122], ["O", 0.5001, 0.17, 0.6503], ["O", 0.8923, 0.834, 0.6318], ["Y", 0.7676, 0.7965, 0.6834], ["Y", 0.3741, 0.31, 0.6404], ["O", 0.9185, 0.9733, 0.4745], ["O", 0.1091, 0.6272, 0.785], ["O", 0.1991, 0.8175, 0.4896], ["Y", 0.286, 0.0024, 0.627], ["Y", 0.6305, 0.5876, 0.9193], ["O", 0.0833, 0.6296, 0.4579], ["O", 0.791, 0.453, 0.9565], ["O", 0.0399, 0.8684, 0.8131], ["O", 0.0755, 0.6432, 0.8694], ["O", 0.2476, 0.4307, 0.7781], ["O", 0.0211, 0.3843, 0.6214], ["O", 0.8983, 0.0987, 0.7941], ["Y", 0.8133, 0.7542, 0.5781], ["O", 0.5902, 0.8991, 0.8345], ["O", 0.5941, 0.6514, 0.847], ["O", 0.4616, 0.4872, 0.6398], ["O", 0.6708, 0.4271, 0.713], ["Y", 0.6244, 0.282, 0.7615], ["O", 0.2152, 0.3074, 0.4939], ["O", 0.1679, 0.7642, 0.7224], ["O", 0.3634, 0.8399, 0.5934], ["O", 0.8083, 0.1645, 0.8791], ["O", 0.6602, 0.6899, 0.7267], ["Y", 0.6254, 0.7675, 0.7878], ["O", 0.0164, 0.1698, 0.5559], ["O", 0.7301, 0.0625, 0.9554], ["Y", 0.863, 0.5501, 0.5031], ["O", 0.4691, 0.5322, 0.4899], ["O", 0.6272, 0.1397, 0.8083], ["Y", 0.9001, 0.263, 0.8302], ["O", 0.6879, 0.6794, 0.6309], ["O", 0.057, 0.6787, 0.9552], ["O", 0.7827, 0.1073, 0.585], ["O", 0.917, 0.6661, 0.7043], ["Y", 0.1766, 0.5448, 0.7258], ["O", 0.3859, 0.737, 0.8093], ["O", 0.6514, 0.6212, 0.453], ["O", 0.6385, 0.0768, 0.4686], ["O", 0.4834, 0.8695, 0.4858], ["O", 0.4928, 0.6446, 0.5709], ["Y", 0.0664, 0.5411, 0.5863], ["O", 0.9786, 0.3977, 0.8757], ["O", 0.0921, 0.1538, 0.7361], ["O", 0.3795, 0.3771, 0.9748], ["Y", 0.9545, 0.5292, 0.9251], ["O", 0.6566, 0.8494, 0.5554], ["O", 0.8466, 0.9051, 0.8811], ["O", 0.9176, 0.9058, 0.7145], ["O", 0.9107, 0.9086, 0.5516], ["O", 0.7038, 0.1471, 0.7134], ["Y", 0.915, 0.0319, 0.9217], ["O", 0.809, 0.2134, 0.4955], ["Y", 0.5305, 0.0142, 0.9439], ["O", 0.0164, 0.4236, 0.7196], ["Y", 0.3255, 0.4546, 0.5218], ["Y", 0.2008, 0.7766, 0.8251], ["Y", 0.4706, 0.7917, 0.8747], ["O", 0.5532, 0.4388, 0.7964], ["Y", 0.8981, 0.0903, 0.7244], ["O", 0.075, 0.0774, 0.8824], ["O", 0.8008, 0.8422, 0.7963], ["O", 0.4577, 0.0043, 0.8843], ["Y", 0.3609, 0.7976, 0.7225], ["Y", 0.9553, 0.0141, 0.6063], ["O", 0.7218, 0.5868, 0.5463], ["Y", 0.0578, 0.7836, 0.6672], ["Y", 0.2067, 0.2085, 0.56], ["O", 0.2344, 0.5728, 0.56], ["O", 0.5039, 0.9075, 0.755], ["O", 0.9387, 0.2395, 0.9479], ["O", 0.348, 0.3396, 0.573], ["Y", 0.1113, 0.2646, 0.9047], ["O", 0.8302, 0.7389, 0.481], ["O", 0.3607, 0.959, 0.685], ["O", 0.9655, 0.6657, 0.5479], ["Y", 0.115, 0.4749, 0.828], ["Y", 0.7328, 0.2696, 0.9306], ["O", 0.2947, 0.2252, 0.8967], ["O", 0.2166, 0.1897, 0.6282], ["Y", 0.5499, 0.8232, 0.6161], ["Y", 0.0742, 0.2837, 0.6742], ["Y", 0.9912, 0.2717, 0.4921], ["O", 0.9591, 0.4168, 0.5406], ["O", 0.0975, 0.2611, 0.8232], ["Y", 0.4672, 0.0335, 0.8095], ["O", 0.9146, 0.1607, 0.6568], ["Y", 0.8866, 0.2939, 0.5863], ["Y", 0.3358, 0.8864, 0.5284], ["O", 0.62, 0.4064, 0.8926], ["O", 0.1276, 0.1235, 0.9721], ["Y", 0.52, 0.0442, 0.7057], ["O", 0.283, 0.4954, 0.8606], ["O", 0.153, 0.6299, 0.6415], ["O", 0.1151, 0.9351, 0.6314], ["O", 0.2913, 0.0467, 0.5558], ["Y", 0.4137, 0.3784, 0.9066], ["O", 0.2751, 0.8074, 0.8875], ["O", 0.5413, 0.8077, 0.9409], ["O", 0.9023, 0.8974, 0.9761], ["O", 0.8412, 0.6104, 0.7955], ["Y", 0.0008, 0.8155, 0.5011], ["Y", 0.7545, 0.0071, 0.832], ["Y", 0.2544, 0.2562, 0.753], ["O", 0.6334, 0.6188, 0.9852], ["Y", 0.5378, 0.5647, 0.6988], ["Y", 0.8974, 0.745, 0.852], ["O", 0.3794, 0.5967, 0.7359], ["Y", 0.8409, 0.5017, 0.7348], ["O", 0.5444, 0.2205, 0.9496], ["O", 0.8101, 0.6076, 0.8888], ["Y", 0.6951, 0.1727, 0.6432], ["Y", 0.2698, 0.0219, 0.8953], ["Y", 0.3971, 0.5408, 0.8029], ["O", 0.0952, 0.1399, 0.4538], ["Y", 0.9627, 0.7658, 0.761], ["Y", 0.3385, 0.6411, 0.6145], ["O", 0.4456, 0.7236, 0.6657], ["O", 0.6405, 0.9398, 0.6604], ["O", 0.1637, 0.4532, 0.942], ["O", 0.9247, 0.4219, 0.457], ["O", 0.2542, 0.3532, 0.6947], ["Y", 0.6237, 0.516, 0.5999], ["O", 0.7931, 0.365, 0.7895], ["Y", 0.7084, 0.4992, 0.8322]]}, "structure_after_r2scan": {"lattice_angstrom": [[11.336, 0.0, 0.0], [0.0, 11.336, 0.0], [0.0, 0.0, 32.542]], "sites_fractional": [["Ga", 0.0053, 0.0223, 0.4299], ["Ga", 0.2303, 0.2317, 0.4438], ["Ga", 0.0211, 0.5167, 0.4246], ["Ga", 0.2076, 0.736, 0.4407], ["Ga", 0.5298, 0.975, 0.4448], ["Ga", 0.7282, 0.2019, 0.4428], ["Ga", 0.5202, 0.5246, 0.4332], ["Ga", 0.7527, 0.7226, 0.4316], ["As", 0.1442, 0.3724, 0.3911], ["As", 0.3813, 0.1132, 0.4036], ["As", 0.122, 0.8773, 0.3916], ["As", 0.3691, 0.6361, 0.3954], ["As", 0.625, 0.3631, 0.3989], ["As", 0.867, 0.132, 0.389], ["As", 0.6357, 0.8675, 0.3922], ["As", 0.8783, 0.621, 0.384], ["Ga", 0.0031, 0.256, 0.3489], ["Ga", 0.2553, 0.0027, 0.3514], ["Ga", 0.002, 0.7549, 0.3464], ["Ga", 0.258, 0.5055, 0.3484], ["Ga", 0.4959, 0.245, 0.3531], ["Ga", 0.7504, 0.9991, 0.3476], ["Ga", 0.4987, 0.7519, 0.3494], ["Ga", 0.7444, 0.4894, 0.3489], ["As", 0.125, 0.125, 0.3048], ["As", 0.375, 0.375, 0.3048], ["As", 0.125, 0.625, 0.3048], ["As", 0.375, 0.875, 0.3048], ["As", 0.625, 0.125, 0.3048], ["As", 0.875, 0.375, 0.3048], ["As", 0.625, 0.625, 0.3048], ["As", 0.875, 0.875, 0.3048], ["Ga", 0.0, 0.0, 0.2613], ["Ga", 0.25, 0.25, 0.2613], ["Ga", 0.0, 0.5, 0.2613], ["Ga", 0.25, 0.75, 0.2613], ["Ga", 0.5, 0.0, 0.2613], ["Ga", 0.75, 0.25, 0.2613], ["Ga", 0.5, 0.5, 0.2613], ["Ga", 0.75, 0.75, 0.2613], ["As", 0.125, 0.375, 0.2177], ["As", 0.375, 0.125, 0.2177], ["As", 0.125, 0.875, 0.2177], ["As", 0.375, 0.625, 0.2177], ["As", 0.625, 0.375, 0.2177], ["As", 0.875, 0.125, 0.2177], ["As", 0.625, 0.875, 0.2177], ["As", 0.875, 0.625, 0.2177], ["Ga", 0.0, 0.25, 0.1742], ["Ga", 0.25, 0.0, 0.1742], ["Ga", 0.0, 0.75, 0.1742], ["Ga", 0.25, 0.5, 0.1742], ["Ga", 0.5, 0.25, 0.1742], ["Ga", 0.75, 0.0, 0.1742], ["Ga", 0.5, 0.75, 0.1742], ["Ga", 0.75, 0.5, 0.1742], ["As", 0.125, 0.125, 0.1306], ["As", 0.375, 0.375, 0.1306], ["As", 0.125, 0.625, 0.1306], ["As", 0.375, 0.875, 0.1306], ["As", 0.625, 0.125, 0.1306], ["As", 0.875, 0.375, 0.1306], ["As", 0.625, 0.625, 0.1306], ["As", 0.875, 0.875, 0.1306], ["Ga", 0.0063, 0.9938, 0.0878], ["Ga", 0.2465, 0.2533, 0.0881], ["Ga", 0.9978, 0.5036, 0.0866], ["Ga", 0.2521, 0.7491, 0.0834], ["Ga", 0.501, 0.9989, 0.0872], ["Ga", 0.7492, 0.2502, 0.0885], ["Ga", 0.4933, 0.5055, 0.0844], ["Ga", 0.7494, 0.7502, 0.0867], ["As", 0.1111, 0.3657, 0.043], ["As", 0.3755, 0.1292, 0.0462], ["As", 0.1327, 0.8824, 0.0399], ["As", 0.3639, 0.6227, 0.0333], ["As", 0.6267, 0.3748, 0.0447], ["As", 0.8707, 0.1147, 0.0482], ["As", 0.6208, 0.8732, 0.0404], ["As", 0.8821, 0.6365, 0.0425], ["Ga", 0.0034, 0.2123, 0.0027], ["Ga", 0.2397, 0.0352, 0.9987], ["Ga", 0.9951, 0.7737, 0.9955], ["Ga", 0.2453, 0.4569, 0.9951], ["Ga", 0.4834, 0.2661, 0.0036], ["Ga", 0.7749, 0.9774, 0.0017], ["Ga", 0.5202, 0.735, 0.9925], ["Ga", 0.7423, 0.5155, 0.0055], ["O", 0.2739, 0.0578, 0.8184], ["O", 0.4404, 0.175, 0.7519], ["O", 0.3342, 0.9995, 0.9551], ["O", 0.4175, 0.5605, 0.9196], ["Y", 0.7904, 0.0358, 0.518], ["Y", 0.2279, 0.6338, 0.9158], ["Y", 0.0852, 0.0569, 0.808], ["Y", 0.5597, 0.677, 0.5151], ["O", 0.7203, 0.3394, 0.6132], ["O", 0.5066, 0.1674, 0.6521], ["O", 0.8869, 0.8129, 0.6304], ["Y", 0.765, 0.7867, 0.6828], ["Y", 0.3727, 0.2981, 0.6453], ["O", 0.9286, 0.9655, 0.4747], ["O", 0.0768, 0.6056, 0.7828], ["O", 0.2, 0.8183, 0.4908], ["Y", 0.2769, 0.9859, 0.6262], ["Y", 0.6161, 0.5891, 0.9178], ["O", 0.0848, 0.6372, 0.4567], ["O", 0.7944, 0.4507, 0.9565], ["O", 0.0503, 0.8612, 0.8115], ["O", 0.0509, 0.6386, 0.8711], ["O", 0.252, 0.428, 0.7808], ["O", 0.0512, 0.351, 0.6155], ["O", 0.896, 0.0973, 0.7941], ["Y", 0.7916, 0.7448, 0.5768], ["O", 0.5918, 0.8953, 0.8331], ["O", 0.5707, 0.6433, 0.8454], ["O", 0.4609, 0.4725, 0.643], ["O", 0.6776, 0.4299, 0.716], ["Y", 0.6245, 0.2786, 0.7613], ["O", 0.2168, 0.3014, 0.4977], ["O", 0.1661, 0.7529, 0.7227], ["O", 0.3558, 0.8186, 0.5907], ["O", 0.805, 0.1615, 0.8806], ["O", 0.6357, 0.7052, 0.7244], ["Y", 0.635, 0.763, 0.7874], ["O", 0.0087, 0.1569, 0.5527], ["O", 0.7226, 0.0571, 0.9549], ["Y", 0.8492, 0.541, 0.5046], ["O", 0.4533, 0.522, 0.4839], ["O", 0.6278, 0.1413, 0.809], ["Y", 0.9052, 0.2577, 0.8323], ["O", 0.6708, 0.6678, 0.6332], ["O", 0.055, 0.6793, 0.9553], ["O", 0.7812, 0.1014, 0.584], ["O", 0.9081, 0.6596, 0.7055], ["Y", 0.1757, 0.5292, 0.7251], ["O", 0.3734, 0.7482, 0.8042], ["O", 0.6449, 0.6166, 0.4542], ["O", 0.6427, 0.0759, 0.4672], ["O", 0.4804, 0.8688, 0.4846], ["O", 0.465, 0.5805, 0.5649], ["Y", 0.0558, 0.528, 0.5871], ["O", 0.9876, 0.3868, 0.879], ["O", 0.0918, 0.1384, 0.7354], ["O", 0.3723, 0.3648, 0.9803], ["Y", 0.9497, 0.5359, 0.9228], ["O", 0.6177, 0.8168, 0.5614], ["O", 0.8479, 0.9031, 0.8795], ["O", 0.9194, 0.8993, 0.7114], ["O", 0.8936, 0.8978, 0.5514], ["O", 0.7061, 0.1444, 0.7141], ["Y", 0.9102, 0.0306, 0.9213], ["O", 0.8144, 0.2156, 0.4913], ["Y", 0.5245, 0.0091, 0.9425], ["O", 0.0139, 0.4137, 0.7165], ["Y", 0.3361, 0.4486, 0.5279], ["Y", 0.1904, 0.7404, 0.8257], ["Y", 0.4606, 0.7973, 0.8697], ["O", 0.5487, 0.4291, 0.797], ["Y", 0.8956, 0.0827, 0.7242], ["O", 0.0695, 0.0886, 0.882], ["O", 0.8047, 0.8503, 0.7933], ["O", 0.4549, 0.0032, 0.8818], ["Y", 0.3635, 0.7879, 0.7244], ["Y", 0.9423, 0.9936, 0.6073], ["O", 0.705, 0.5776, 0.5468], ["Y", 0.0534, 0.7669, 0.6669], ["Y", 0.1958, 0.209, 0.5669], ["O", 0.2174, 0.5583, 0.56], ["O", 0.5005, 0.9107, 0.7548], ["O", 0.9294, 0.2305, 0.9518], ["O", 0.3436, 0.3285, 0.5793], ["Y", 0.1082, 0.2672, 0.9168], ["O", 0.8291, 0.7307, 0.4817], ["O", 0.3878, 0.9339, 0.6764], ["O", 0.9513, 0.6547, 0.5492], ["Y", 0.1117, 0.4641, 0.8273], ["Y", 0.7327, 0.2674, 0.9328], ["O", 0.2879, 0.2338, 0.8978], ["O", 0.2196, 0.1707, 0.634], ["Y", 0.533, 0.8235, 0.6243], ["Y", 0.0797, 0.2663, 0.6757], ["Y", 0.9979, 0.2742, 0.4925], ["O", 0.9451, 0.4088, 0.5427], ["O", 0.0923, 0.2637, 0.8128], ["Y", 0.4684, 0.0372, 0.8069], ["O", 0.9136, 0.1497, 0.6563], ["Y", 0.8905, 0.2779, 0.5877], ["Y", 0.337, 0.8915, 0.5283], ["O", 0.6184, 0.4022, 0.8948], ["O", 0.1278, 0.1352, 0.9749], ["Y", 0.5248, 0.0402, 0.7053], ["O", 0.2634, 0.5589, 0.8524], ["O", 0.1472, 0.6107, 0.6433], ["O", 0.1065, 0.9182, 0.6308], ["O", 0.284, 0.0445, 0.5599], ["Y", 0.4242, 0.3606, 0.915], ["O", 0.2668, 0.8107, 0.8841], ["O", 0.5284, 0.7994, 0.9381], ["O", 0.8999, 0.8974, 0.9759], ["O", 0.8058, 0.6195, 0.7954], ["Y", 0.999, 0.8021, 0.5027], ["Y", 0.7528, 0.0081, 0.8318], ["Y", 0.251, 0.2455, 0.7604], ["O", 0.6317, 0.6189, 0.9833], ["Y", 0.5371, 0.5597, 0.6983], ["Y", 0.8882, 0.7404, 0.8503], ["O", 0.3794, 0.5902, 0.7365], ["Y", 0.8468, 0.4938, 0.7382], ["O", 0.5396, 0.219, 0.9513], ["O", 0.7964, 0.6059, 0.8871], ["Y", 0.6966, 0.1644, 0.6432], ["Y", 0.2666, 0.0346, 0.8903], ["Y", 0.4009, 0.5459, 0.8025], ["O", 0.0963, 0.1423, 0.4526], ["Y", 0.9627, 0.7672, 0.7593], ["Y", 0.3304, 0.6229, 0.6136], ["O", 0.4309, 0.7044, 0.6651], ["O", 0.6512, 0.9403, 0.6604], ["O", 0.1649, 0.4549, 0.943], ["O", 0.9302, 0.426, 0.4587], ["O", 0.2504, 0.3428, 0.6993], ["Y", 0.6156, 0.4984, 0.6009], ["O", 0.7981, 0.3655, 0.793], ["Y", 0.6979, 0.4917, 0.833]]}, "definitions": "The barrier for holes is the channel's valence edge less the insulator's, and that for electrons is the insulator's conduction edge less the channel's. By our own rule, the glass's valence edge passes over one filled level for every 20 anions, which in oxides usually puts it 0.2 to 0.7 eV under the highest, and with nitrogen can put it further. Its conduction edge passes over up to as many empty levels that are spread over fewer than ten atoms.", "run_times": ["r²SCAN and HSE06 on the channel's crystal in our DFT code (8 atoms): 46 s on 16 vCPUs (Intel Xeon).", "melt, quench and vibrations of the glass with PET-MAD, 6 runs (100 atoms): 794 to 1,457 s each on 4 vCPUs (AMD EPYC, Intel Xeon).", "r²SCAN relaxation of the glass in our DFT code, 6 runs (100 atoms): 71 to 793 s each on 16 vCPUs (AMD EPYC, Intel Xeon).", "levels of the glass in our DFT code, once with HSE06 and twice with dielectric-dependent PBE0, 6 runs (100 atoms): 268 to 374 s each on 16 vCPUs (AMD EPYC, Intel Xeon).", "melt and quench of the insulator on the channel with PET-MAD, 10 runs (225 atoms): 524 to 1,222 s each on 16 vCPUs (AMD EPYC, Intel Xeon).", "r²SCAN relaxation of the stack in our DFT code, 10 runs (225 atoms): 212 to 757 s each on 16 vCPUs (AMD EPYC, Intel Xeon)."]}